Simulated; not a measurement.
{"formula": "SrInSn", "space_group": "P6_3/mmc", "property": "relaxed structure and formation energy", "method": {"name": "r²SCAN", "program": "dft", "known_error": "On alloys and other crystals with few anions or none in our tests, it missed measured formation enthalpies by 0.05 eV per atom and volumes by 1.5% on average. Its competing phases and elements may have used any of our builds. Put on one zero, their energies agreed within 0.13 meV per atom in nine of ten, but about one magnetic run in fifty ended in another state."}, "notes": ["A learned potential took the relaxation's first steps, and DFT finished it. No distortion of lower symmetry was looked for, except any that an order of spins or orbitals brings, so the crystal may be unstable against one.", "The values with spin–orbit coupling rest on a further run, with no atom moved. All the others leave it out.", "The hull is built from a list of measured and predicted phases of these elements, in the same method. Most of those were relaxed by a learned potential and then loosely by DFT, which in a few left the potential's cell as it was.", "The states at the Fermi level are averaged over about 0.1 eV.", "A label such as Sr1 counts that element's sites, in the structure's order.", "The formation energy is relative to fcc Sr (ferromagnetic in r²SCAN, unlike the real metal; the moments lower that metal by about 8 meV per Sr atom), tetragonal In and grey Sn.", "Our list of phases has no other structure of this formula, so none was compared.", "r²SCAN puts grey tin, the reference for Sn, about 0.1 eV per atom too far below white tin, the metal (against the real difference in Mehl et al., arXiv:2010.07168). So a metal's formation energy can be about 0.1 eV too high for each Sn atom, as our fit to measured intermetallics also finds, with a wide scatter. That changes its energy above the hull only where elemental Sn is a competing phase."], "values": {"formation_energy_eV_per_atom": -0.633, "energy_above_hull_meV_per_atom": 0, "cohesive_energy_eV_per_atom": 3.12, "band_gap_eV": 0.0, "states_at_fermi_level_per_eV_per_atom": 0.12, "unenhanced_sommerfeld_coefficient_mJ_per_K2_per_mol_of_atoms": 0.27, "density_g_per_cm3": 5.63, "volume_Å3_per_atom": 31.58, "magnetic_order": "none", "formation_energy_with_spin_orbit_eV_per_atom": -0.636, "band_gap_with_spin_orbit_eV": 0.0, "states_at_fermi_level_with_spin_orbit_per_eV_per_atom": 0.12, "dimensions_of_bonding": 3, "is_polar": false, "nearest_neighbours_Å": {"In–Sn": 2.93, "Sr–In": 3.27, "Sr–Sn": 3.47}, "neighbours": {"Sr1": "6 Sn at 3.47 Å [octahedron]", "Sr2": "6 In at 3.27 Å and 6 Sn at 3.84 Å", "In": "3 Sn at 2.93 Å, 3 Sr at 3.27 Å and 1 In at 3.45 Å", "Sn": "3 In at 2.93 Å and 6 Sr (3 at 3.47 and 3 at 3.84 Å)"}, "lowest_mixture_of_other_formulas": [{"formula": "SrIn2", "space_group": "P6_3/mmc", "share_of_atoms": 0.5, "formation_energy_eV_per_atom": -0.621, "structure_is_from": "the Materials Project"}, {"formula": "SrSn2", "space_group": "P6_3mc", "share_of_atoms": 0.5, "formation_energy_eV_per_atom": -0.604, "structure_is_by_analogy": true}], "energy_above_that_mixture_meV_per_atom": -20}, "structure": {"cell": {"a": 4.815, "c": 18.874}, "sites": [["Sr", "2a", 0, 0, 0], ["Sr", "2b", 0, 0, 0.25], ["In", "4f", "1/3", "2/3", 0.1585], ["Sn", "4f", "1/3", "2/3", 0.6099]], "relaxed_in": "r²SCAN", "before_relaxation": {"source": "a calculated one from the Open Quantum Materials Database", "space_group": "P6_3/mmc", "cell": {"a": 4.863, "c": 18.582}, "sites": [["Sr", "2a", 0, 0, 0], ["Sr", "2b", 0, 0, 0.25], ["In", "4f", "1/3", "2/3", 0.1575], ["Sn", "4f", "1/3", "2/3", 0.6084]]}}, "notes_on_the_results": {"notes": ["The relaxed crystal is itself among the listed phases, one built by analogy with a form of SrGaSn.", "No moments survive from a start with parallel spins.", "It has no gap, as the valence and conduction bands overlap, by at least 0.62 eV.", "With spin–orbit coupling it has no gap, as the valence and conduction bands overlap by at least 0.61 eV. Without it there is none, as they overlap by at least 0.62 eV. The two overlaps come from different k-points, so a change in them needn't all be the coupling's."]}, "run_times": {"relaxation_and_ground_state": ["The learned potential PET-MAD, first guess at the structure, which DFT may not use (12 atoms): 14 s on 4 vCPUs (AMD EPYC).", "r²SCAN single point, 4 runs (12 atoms): from 12 s (128 k-points, light settings) to 20 s (128 k-points, spin-polarised, light settings) on 4 vCPUs (AMD EPYC), summing to 66 s.", "r²SCAN relaxation (12 atoms, 128 k-points, 6 steps): 12 s on 16 vCPUs (AMD EPYC).", "r²SCAN single point with band energies, 2 runs (12 atoms, 192 k-points): 14 s (bands at 205 k-points) and 16 s (bands at 78 k-points) on 16 vCPUs (AMD EPYC).", "r²SCAN single point with band energies (12 atoms, 192 k-points, bands at 29 k-points): 19 s on 4 vCPUs (AMD EPYC).", "r²SCAN single point with density of states (12 atoms, 72 k-points, 576-point k-mesh for the density of states): 15 s on 16 vCPUs (AMD EPYC).", "r²SCAN+SOC single point with density of states (12 atoms, 72 k-points, 576-point k-mesh for the density of states): 30 s on 16 vCPUs (AMD EPYC).", "r²SCAN+SOC single point with band energies (12 atoms, 72 k-points, bands at 10 k-points): 24 s on 16 vCPUs (AMD EPYC).", "Together these used 36 vCPU-minutes."]}}